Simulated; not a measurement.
{"formula": "Mn3PtN", "space_group": "Pm-3m", "property": "surface energy and work function", "of": {"face": "(1 0 0)", "terminations": ["Mn2N, with MnPt at 2.00 Å beneath it as cut", "MnPt, with Mn2N at 1.99 Å beneath it as cut"]}, "method": {"name": "r²SCAN on a slab", "program": "dft", "known_error": "In our r²SCAN tests on four faces of Fe and Ni, work functions were 0.25 to 1.0 eV too low, and Fe's mean surface energy matched measurement; other magnets' are untested."}, "notes": ["The slab was started in the crystal's magnetic order, and no other was tried at the face.", "The surface stress is rough: in our test on one face of a metal, it went from 0.8 to 1.9 N/m with the mesh and the thickness.", "The moments are sizes, for each element's outermost atoms, however deep those lie. Each is within a sphere whose radius is about 0.4 of its atom's shortest bond, so a change in that bond at the face changes the value by that alone.", "The cut breaks 24.6 Mn–Mn (2.77 Å), 24.6 Mn–Pt (2.77 Å) and 6.2 Mn–N (1.94 Å) bonds per nm², for the two new faces together.", "The slab's two sides differ, so its energy and stress are their means, and any pair of numbers is in the order of the terminations.", "The slab is bare and stoichiometric. A learned potential (PET-OMat) chose its cut and starting positions, from which r²SCAN relaxed it, with its middle held. A reconstruction may have been missed, and no other thickness was tried.", "The values leave out spin–orbit coupling.", "The remaining notes are on the crystal's structure and ground state.", "r²SCAN can give a metal moments that are too large, or that the real one lacks, and can choose the wrong order.", "r²SCAN's large moments on Mn made several metals' volumes over 5% too large in our tests."], "caution": "The crystal's structure or ground state is in some doubt; see the notes after the results.", "structure": {"cell": {"a": 3.99}, "sites": [["Mn", "3c", 0, 0.5, 0.5], ["Pt", "1a", 0, 0, 0], ["N", "1b", 0.5, 0.5, 0.5]], "relaxed_in": "r²SCAN", "starting_structure": "a measured one from the Crystallography Open Database", "slab": {"atoms": 20, "thickness_A": 15.6, "surface_cell": {"a": 4.03, "b": 4.03, "gamma": 90.0}}}, "values": {"mean_surface_energy_J_per_m2": 1.71, "work_function_eV": [3.75, 4.44], "mean_tensile_surface_stress_averaged_over_directions_N_per_m": 2.4, "outer_atoms_move_out_from_slab_middle_A": [{"Mn": -0.06, "N": 0.06}, {"Pt": -0.16, "Mn": 0.19}], "moment_within_spheres_of_topmost_atoms_μB": [{"Mn": 3.54}, {"Mn": 4.03}], "their_moment_within_spheres_in_the_crystal_μB": [{"Mn": 3.39}, {"Mn": 3.15}]}, "ground_state": {"method": "r²SCAN", "program": "dft", "energy_above_hull_meV_per_atom": 0, "magnetic_order": "antiferromagnetic"}, "notes_on_the_results": {"notes": ["Another cut of this face gives 1.56 J/m², as the mean of its two sides.", "The remaining notes are on the crystal's structure and ground state.", "In its magnetic order, a distortion strains the crystal by up to 2.1% and shifts atoms by up to 0.03 Å, which is averaged out in the structure that is given."]}, "run_times": {"this_property": ["The learned potential PET-OMat, first guess at the structure, which DFT may not use (10 atoms): 13 s on 4 vCPUs (AMD EPYC).", "The learned potential PET-OMat, screening and relaxations of candidate slabs, 3 runs (at most 96 atoms): from 28 s (1 face) to 2.1 min (7 faces) on 16 vCPUs, summing to 3.4 min.", "r²SCAN relaxation in a fixed cell, 6 runs (spin-polarised, cell with vacuum): from 27 s (20 atoms, 81 k-points, 4 steps) to 4.2 min (50 atoms, 28 k-points, 6 steps) on 16 vCPUs (AMD EPYC), summing to 14 min.", "r²SCAN single point, 9 runs (spin-polarised): from 18 s (10 atoms, 1,764 k-points) to 4.8 min (50 atoms, 60 k-points, cell with vacuum) on 16 vCPUs (AMD EPYC), summing to 16 min.", "Together these used 8.8 vCPU-hours.", "These runs were for 6 cuts of its faces together."]}}